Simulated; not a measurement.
{"formula": "NaAgRuF6", "space_group": "P-31c", "property": "effective masses", "method": {"name": "r²SCAN without spin–orbit coupling or phonons, as the bare bands' conductivity masses, averaged over each edge's carriers at 300 K", "program": "The DFT code and BoltzTraP2 26.3.1"}, "notes": ["A carrier's mass is the harmonic mean over directions.", "The distance to the next band is the least at one k-point, among the states within 0.1 eV of the edge.", "The masses are averaged over magnetic domains.", "A density-of-states mass is that of one band with both spins which would hold as many carriers.", "The moments are held in their order, which a real crystal may have lost at 300 K. Another order, even of nearly the same energy, can halve or double a heavy mass.", "The remaining notes are on the crystal's structure and ground state.", "r²SCAN can choose the wrong magnetic order, or give one to a crystal that really has none."], "caution": "Some of these results are doubtful; see the notes after them.", "values": {"electron_mass_mₑ": 13, "electron_masses_by_direction_mₑ": {"in the ab plane": 9.3, "along c": 48}, "electron_density_of_states_mass_mₑ": 5.8, "effective_density_of_conduction_states_at_300_K_per_cm3": 3.5e+20, "conduction_bottom_at": "M", "distance_to_the_next_conduction_band_of_its_spin_eV": 0.0, "distance_to_the_conduction_bottom_of_the_other_spin_eV": 1.61, "hole_mass_mₑ": 3.9, "hole_masses_by_direction_mₑ": {"in the ab plane": 3.8, "along c": 4.0}, "hole_density_of_states_mass_mₑ": 2.5, "effective_density_of_valence_states_at_300_K_per_cm3": 9.9e+19, "valence_top_at": "Γ", "distance_to_the_next_valence_band_of_its_spin_eV": 0.04, "distance_to_the_valence_top_of_the_other_spin_eV": 0.51}, "structure": {"cell": {"a": 5.648, "c": 9.503}, "sites": [["Na", "2c", "1/3", "2/3", 0.25], ["Ag", "2b", 0, 0, 0], ["Ru", "2d", "2/3", "1/3", 0.25], ["F", "12i", 0.0473, 0.3865, 0.6358]], "relaxed_in": "r²SCAN", "starting_structure": "a calculated one from the Alexandria database"}, "ground_state": {"method": "r²SCAN", "program": "dft", "energy_above_hull_meV_per_atom": 16, "magnetic_order": "ferromagnetic", "kind_of_order_is_decided_in_this_method": false}, "notes_on_the_results": {"notes": ["The gap of these bands, 0.38 eV, is well under HSE06's, 2.07, so their edges may be other states than the real ones, or have other shapes.", "The remaining notes are on the crystal's structure and ground state.", "The magnetic order is undecided, since the lowest states are too close to rank with confidence.", "The gap depends on the order: in r²SCAN and on the same k-points, another state, with opposed spins and no net moment, has a gap that is 0.11 eV wider.", "A distortion to a lower symmetry strains the crystal by up to 0.9% and shifts atoms by up to 0.05 Å, which is averaged out in the structure that is given.", "Without a U, the gap in r²SCAN of a compound with moments on an open d shell can be several times too narrow.", "The ground state leaves out spin–orbit coupling, which is strong on Ru, and can change or remove the moments, and with them the order and any gap."], "on_the_method": {"known_error": "We have no test on magnets or on bands as narrow as its electrons' and holes', whose masses depend strongly on the functional, and whose real carriers often hop as small polarons."}}, "run_times": {"this_property": ["r²SCAN single point with band energies, 5 runs (18 atoms, 144 k-points, spin-polarised): from 25 s (bands at 55 k-points) to 89 s (bands at 320 k-points) on 16 vCPUs (Intel Xeon), summing to 4.5 min.", "BoltzTraP2, band interpolation and Boltzmann transport (18 atoms, 6 bands, 292 irreducible k-points): 5 s on 4 vCPUs (AMD EPYC).", "Together these used 72 vCPU-minutes."]}}